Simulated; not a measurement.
{"series": "Decomposition of Zn(C2H5)(L) in the gas", "what_changes": "the ligand L", "about": "These values are gathered from the members' own records, and the series may have further members that aren't given here. A pair of members is compared in the methods that have both. The methods disagree on it if two put it in opposite orders, each by more than any stated margin, and it's otherwise too close to tell if one is within that margin. Signs are counted likewise. A percentage is null where the mean size is within the margin. Agreement between methods doesn't show that they're right.", "quantities": [{"quantity": "log10 of the forward rate per second of the first step of decomposition, or of a ceiling on it, at 300 °C", "methods_and_checks": ["Single points in Gaussian bases in the DFT code, on PBE0-D3(BJ) structures, for the single steps that a search with the learned potential OrbMol-v2 found likeliest. Saddles have transition-state theory's rates, and bonds that break without one a ceiling, from rejoining at every collision. The rates are for 10 Pa of the vapour in 100 Pa of N2, and are forward ones alone, so less is lost where the products rejoin. Surfaces, chains and routes of several steps aren't counted, and can be far faster. Against 5 measured rates of silanes' and aluminium alkyls' eliminations at high pressure, the rates were off by a mean factor of 18.1 in ωB97M-V, 19.8 in PBE0-D3(BJ) and 86.0 in r²SCAN-D4. As free-energy barriers, in ωB97M-V, 8 differences between them of over 0.2 eV (0.68 on average) were 29% off, and 100% had the right sign. So ωB97M-V missed our pass mark (tenfold, with differences under 50% off and 85% right in sign). No transition metal's rate was checked, nor the slowing at low pressure."], "members": [{"member": "Zn(C2H5)(acac)", "note": "In ωB97M-V at 300 °C the fastest is Zn(C2H5)(acac) → ZnH(acac) + C2H4, which has the rate of its saddle. It's for single molecules, with no oligomer counted.", "ωB97M-V": -5.8, "PBE0-D3(BJ)": -5.2, "r²SCAN-D4": -4.1, "ωB97M(2)": -5.9, "CCSD(T)": -5.6}, {"member": "Zn(C2H5)(dmap)", "note": "In ωB97M-V at 300 °C the fastest is Zn(C2H5)(dmap) → ZnH(C2H5) + CH3N(CH3)CH2C(CH3)O, which has the rate of its saddle. It's for single molecules, with no oligomer counted.", "ωB97M-V": 0.1, "PBE0-D3(BJ)": 0.4, "r²SCAN-D4": 1.3, "ωB97M(2)": -0.2}, {"member": "Zn(C2H5)(hfac)", "note": "In ωB97M-V at 300 °C the fastest is Zn(C2H5)(hfac) → ZnH(hfac) + C2H4, which has the rate of its saddle. It's for single molecules, with no oligomer counted.", "ωB97M-V": -5.6, "PBE0-D3(BJ)": -5.1, "r²SCAN-D4": -4.0, "ωB97M(2)": -5.7, "CCSD(T)": -5.5}, {"member": "Zn(C2H5)Br", "note": "In ωB97M-V at 300 °C the fastest is Zn(C2H5)Br → ZnHBr + C2H4, which has the rate of its saddle. It's for single molecules, with no oligomer counted.", "ωB97M-V": -6.7, "PBE0-D3(BJ)": -6.4, "r²SCAN-D4": -5.5, "ωB97M(2)": -7.0, "CCSD(T)": -6.7}, {"member": "Zn(C2H5)Cl", "note": "In ωB97M-V at 300 °C the fastest is Zn(C2H5)Cl → ZnHCl + C2H4, which has the rate of its saddle. It's for single molecules, with no oligomer counted.", "ωB97M-V": -7.1, "PBE0-D3(BJ)": -6.8, "r²SCAN-D4": -5.9, "ωB97M(2)": -7.3, "CCSD(T)": -7.0}, {"member": "Zn(C2H5)F", "note": "In ωB97M-V at 300 °C the fastest is Zn(C2H5)F → ZnHF + C2H4, which has the rate of its saddle. It's for single molecules, with no oligomer counted.", "ωB97M-V": -8.1, "PBE0-D3(BJ)": -7.6, "r²SCAN-D4": -6.8, "ωB97M(2)": -8.4, "CCSD(T)": -8.1}, {"member": "Zn(C2H5)I", "note": "In ωB97M-V at 300 °C the fastest is Zn(C2H5)I → ZnHI + C2H4, which has the rate of its saddle. It's for single molecules, with no oligomer counted.", "ωB97M-V": -6.1, "PBE0-D3(BJ)": -5.8, "r²SCAN-D4": -4.9, "ωB97M(2)": -6.3, "CCSD(T)": -6.0}, {"member": "Zn(N(CH3)2)(C2H5)", "note": "In ωB97M-V at 300 °C the fastest is Zn(N(CH3)2)(C2H5) → ZnH(C2H5) + CH3NCH2, which has the rate of its saddle. It's for single molecules, with no oligomer counted.", "ωB97M-V": -3.3, "PBE0-D3(BJ)": -3.0, "r²SCAN-D4": -1.8, "ωB97M(2)": -3.6, "CCSD(T)": -3.0}, {"member": "Zn(iPr-amd)(C2H5)", "note": "In ωB97M-V at 300 °C the fastest is Zn(iPr-amd)(C2H5) → ZnH(iPr-amd) + C2H4, which has the rate of its saddle. It's for single molecules, with no oligomer counted. Its own record has doubts.", "ωB97M-V": -5.0, "PBE0-D3(BJ)": -4.6, "r²SCAN-D4": -3.3, "ωB97M(2)": -5.1}], "agreement": {"margin": 0.5, "all methods": {"on_each_member's_sign": {"agree": 8, "disagree": 0, "too_close_to_tell": 1}, "on_each_pair's_order": {"agree": 31, "disagree": 0, "too_close_to_tell": 5}}, "PBE0-D3(BJ) against ωB97M-V": {"on_each_member's_sign": {"agree": 8, "disagree": 0, "too_close_to_tell": 1}, "on_each_pair's_order": {"agree": 31, "disagree": 0, "too_close_to_tell": 5}, "mean_difference": 0.389, "mean_absolute_difference_as_percent_of_the_mean_size": 7.3, "mean_absolute_difference_in_changes_between_members_as_percent_of_their_mean_size": 4.8}, "r²SCAN-D4 against ωB97M-V": {"on_each_member's_sign": {"agree": 8, "disagree": 0, "too_close_to_tell": 1}, "on_each_pair's_order": {"agree": 32, "disagree": 0, "too_close_to_tell": 4}, "mean_difference": 1.4, "mean_absolute_difference_as_percent_of_the_mean_size": 26.4, "mean_absolute_difference_in_changes_between_members_as_percent_of_their_mean_size": 9.6}, "ωB97M(2) against ωB97M-V": {"on_each_member's_sign": {"agree": 8, "disagree": 0, "too_close_to_tell": 1}, "on_each_pair's_order": {"agree": 32, "disagree": 0, "too_close_to_tell": 4}, "mean_difference": -0.211, "mean_absolute_difference_as_percent_of_the_mean_size": 4.0, "mean_absolute_difference_in_changes_between_members_as_percent_of_their_mean_size": 4.0}, "CCSD(T) against ωB97M-V": {"on_each_member's_sign": {"agree": 7, "disagree": 0}, "on_each_pair's_order": {"agree": 17, "disagree": 0, "too_close_to_tell": 4}, "mean_difference": 0.114, "mean_absolute_difference_as_percent_of_the_mean_size": 1.9, "mean_absolute_difference_in_changes_between_members_as_percent_of_their_mean_size": 7.1}}}]}